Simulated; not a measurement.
{"formula": "Zr", "space_group": "P6_3/mmc", "property": "the elastic constants, and the bulk, shear and Young's moduli", "method": {"name": "small strains, starting from the crystal as relaxed in RPBE", "program": "our DFT code", "run_in": "RPBE", "as_run": ["Our DFT code strained the relaxed crystal, in RPBE."], "in_general": "The cell is strained slightly along each independent direction, its atoms are relaxed, and the elastic constants are read from the stresses, in the ground state's own method and magnetic order. The moduli are Hill's means for a dense polycrystal at 0 K. They say how a perfect crystal gives at first, and nothing of when it yields or breaks. Our DFT code, VASP or ABINIT gives the forces and stresses, and our own scripts fit the constants to them. Outside our DFT code they also relax the atoms, and they correct VASP's stress for its cutoff."}, "notes": ["Our DFT code strained the relaxed crystal, in RPBE."], "structure": {"cell": {"a": 3.26, "c": 5.206}, "sites": [["Zr", "2c", "1/3", "2/3", 0.25]], "relaxed_in": "RPBE", "starting_structure": "a measured one from the Crystallography Open Database"}, "values": {"bulk_modulus_in_GPa": 89, "shear_modulus_in_GPa": 36, "Young's_modulus_in_GPa": 96}, "notes_on_the_results": {"notes": ["Elastic constants in GPa (atoms relaxed under strains of about 2%, x along a and y in the plane of a and b): C₁₁ = 142, C₁₂ = 59.0, C₁₃ = 61.3, C₃₃ = 158, C₄₄ = 28.6.", "A polycrystal, by Hill's mean: bulk modulus 89.3 GPa, shear modulus 36.3 GPa, Young's modulus 95.9 GPa, Poisson's ratio 0.32."]}, "run_times": {"this_calculation": ["Our DFT code, RPBE relaxation in a fixed cell for the elastic constants, 2 runs (2 atoms, 10,000 k-points, 1 step): 4 s each on 4 vCPUs (AMD EPYC).", "Our DFT code, RPBE relaxation in a fixed cell for the elastic constants, 2 runs (2 atoms, 10,000 k-points, 3 steps): 23 to 30 s each on 16 vCPUs (Intel Xeon).", "Together these used 15 vCPU-minutes."]}}